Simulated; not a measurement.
{"formula": "CuTaVS4", "space_group": "Imma", "property": "orbital make-up of the electronic states", "method": {"name": "r²SCAN, with Löwdin's projections of the states", "program": "our DFT code", "known_error": "In our tests on 61 crystals, our DFT code and VASP agreed within 0.05 eV on a centre and 1 point on a share nine times in ten, but another choice of orbitals often changes a share by 10 to 60% of itself, and typically moves a centre by 0.1 eV, or by 0.3 for an early metal's d and 0.7 for a metal's p."}, "notes": ["Our DFT code projects the states on free atoms' orbitals, made orthogonal by Löwdin's method, and our own script averages over energy, so counts and shares are approximate.", "A shell's centre is the mean energy of the middle 80% of its filled states, over all its element's atoms, and its marks are the means around their 10% and 90% points. Its count includes its share of the bonds, so a formally empty shell has one too.", "Energies are from the Fermi level, and states are counted down to −12 eV, or −17 for Ta 5d, V 3d and S 3p. A shell may have gaps between its marks, so its centre is a mean and needn't be a level. Weight in a distant band can pull a mark far out, and the centre too.", "Densities of states are of both spins, and are converged to about 5%, except beside narrow peaks and in dips. Those at the Fermi level are averaged over about 0.1 eV, so beside a steep edge they take in its tail.", "The rest of the states lies in shells that aren't named, such as most elements' outer s, or in no orbital, as between the atoms. Most metals' empty p shells aren't projected on, so their neighbours' counts and shares take in part of that weight.", "These states are calculated without spin–orbit coupling, which would split Ta 5d.", "The remaining notes are on the crystal's structure and ground state.", "Without a U, r²SCAN can turn an insulating sulfide or selenide with moments into a metal, as r²SCAN did GaV₄S₈ in our tests, though most such metals had no gap in HSE06 either.", "r²SCAN can give a metal moments that are too large, or that the real one lacks, and can choose the wrong order."], "structure": {"cell": {"a": 7.016, "b": 7.148, "c": 9.987}, "sites": [["Cu", "4e", 0, 0.25, 0.622], ["Ta", "4c", 0.25, 0.25, 0.25], ["V", "4a", 0, 0, 0], ["S", "8h", 0, 0.0057, 0.2469], ["S", "8i", 0.2396, 0.25, 0.0056]], "relaxed_in": "r²SCAN", "starting_structure": "a calculated one from the Alexandria database"}, "values": {"filled_shells": {"Cu 3d": {"electrons_per_atom": 9.6, "centre_eV": -2.54, "lower_mark_eV": -4.6, "upper_mark_eV": -1.4}, "Ta 5d": {"electrons_per_atom": 3.6, "centre_eV": null, "lower_mark_eV": null, "upper_mark_eV": -0.8}, "V 3d": {"electrons_per_atom": 3.7, "centre_eV": -1.72, "lower_mark_eV": -5.4, "upper_mark_eV": -0.2}, "S 3p": {"electrons_per_atom": 4.7, "centre_eV": -4.15, "lower_mark_eV": -6.1, "upper_mark_eV": -1.7}}, "states_at_the_fermi_level_per_eV_per_atom": 0.33, "mean_states_per_eV_per_atom_in_ranges_from_the_fermi_level": {"−1.5 to 0 eV": 0.51, "−0.3 to 0 eV": 0.56, "0 to 0.3 eV": 0.22, "0 to 1.5 eV": 0.42}, "shares_at_the_fermi_level_percent": {"V 3d": 55, "S 3p": 21, "Ta 5d": 15, "Cu 3d": 5, "the rest": 3}, "states_at_the_fermi_level_per_eV_per_atom_of_its_element": {"Cu 3d": 0.12, "Ta 5d": 0.36, "V 3d": 1.27, "S 3p": 0.12}}, "ground_state": {"method": "r²SCAN", "program": "our DFT code", "energy_above_hull_meV_per_atom": 24, "magnetic_order": "antiferromagnetic"}, "notes_on_the_results": {"notes": ["Part of Ta 5d lies far down, among the s bands, which pull its lower mark down to −10.7 eV, and can pull its centre too, which comes out at −4.32 eV, so neither is given as a value.", "Within 1.5 eV of the Fermi level the density of states, per eV and atom and averaged over about 0.1 eV, is highest (1.21) at the lower end of that range. Within 1.5 eV of the Fermi level it is lowest (0.16) at +0.40 eV."]}, "run_times": {"this_property": ["Our DFT code, r²SCAN single point with density of states (28 atoms, 100 k-points, 630-point k-mesh for the density of states, spin-polarised): 3.2 min on 16 vCPUs (AMD EPYC)."]}}